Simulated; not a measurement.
{"formula": "BaSrMnSe3", "space_group": "Cmcm", "property": "band gap and magnetic moments under pressure", "method": {"name": "r²SCAN+rVV10, from cells of slightly less and more volume with the shape and atoms relaxed, at 0 K", "program": "dft", "known_error": "In our tests of r²SCAN on nine mostly stiff crystals without moments, the gap's dE/d ln V was on average 1.0 eV from the measured one and its dE/dP 7 meV per GPa, though a soft crystal's error per GPa can be many times that, and those tests say nothing of a magnet's slopes."}, "notes": ["The remaining notes are on the crystal's structure and ground state.", "Without a U, the gap in r²SCAN+rVV10 of a compound with moments on an open d shell can be several times too narrow.", "r²SCAN+rVV10 can choose the wrong magnetic order, or give one to a crystal that really has none."], "caution": "Some of these results are doubtful; see the notes after them.", "structure": {"cell": {"a": 4.349, "b": 14.098, "c": 11.598}, "sites": [["Ba", "4c", 0, 0.2516, 0.25], ["Sr", "4a", 0, 0, 0], ["Mn", "4c", 0, 0.5329, 0.25], ["Se", "4c", 0, 0.931, 0.25], ["Se", "8f", 0, 0.3592, 0.5796]], "relaxed_in": "r²SCAN+rVV10", "starting_structure": "a calculated one from the Open Quantum Materials Database"}, "values": {"gap_slope_with_pressure_meV_per_GPa": -45.0, "gap_slope_with_log_volume_eV": 1.44, "least_direct_gap_slope_with_log_volume_eV": 1.31, "log_moment_slope_with_log_volume": 0.05, "hydrostatic_bulk_modulus_GPa": 32.0}, "ground_state": {"method": "r²SCAN+rVV10", "program": "dft", "energy_above_hull_meV_per_atom": 41, "band_gap_eV": 1.92, "magnetic_order": "antiferromagnetic"}, "notes_on_the_results": {"notes": ["With 2% less and more volume (steps of 0.02 in ln V), and the shape and atoms relaxed, in the same magnetic order, the pressure changes by +0.67 and −0.61 GPa, which is a bulk modulus of 32.0 GPa. Each 1% of volume changes a by 0.18%, b by 0.35% and c by 0.47%.", "The r²SCAN+rVV10 gap changes by −29 meV when squeezed and by +28 meV when stretched, so dE/d ln V is 1.44 eV and dE/dP is −45.0 meV per GPa.", "The least direct gap changes by −26 meV when squeezed and by +26 meV when stretched, so its dE/d ln V is 1.31 eV and its dE/dP is −41.1 meV per GPa.", "The integral of the spin density's size, which is 0.82 μB per atom, changes by −0.11% when squeezed and by +0.10% when stretched, so d ln m/d ln V is 0.05.", "In this method a strain lowers the structure's energy, so it is mechanically unstable, and these results are for it with its symmetry kept.", "The remaining notes are on the crystal's structure and ground state.", "Another structure of this formula, one from OQMD in space group Pnma, lies 29 meV per atom below the crystal."]}, "run_times": {"this_property": ["r²SCAN+rVV10 relaxation in a fixed cell, 7 runs (24 atoms, 60 k-points, spin-polarised): from 57 s (1 step) to 3.1 min (5 steps) on 16 vCPUs (Intel Xeon), summing to 12 min.", "r²SCAN+rVV10 single point with band energies, 3 runs (24 atoms, 60 k-points, bands at 58 k-points, spin-polarised): 95 s to 2.1 min each on 16 vCPUs (Intel Xeon), summing to 5.5 min.", "Together these used 4.6 vCPU-hours."]}}